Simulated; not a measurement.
{"formula": "LaZnAsO", "space_group": "P4/nmm", "property": "core-level shift in X-ray photoemission", "of": {"line": "O 1s", "reference": "IrO₂, in space group 136"}, "method": {"name": "r²SCAN without spin–orbit coupling, with a core electron taken out of one atom in a supercell of 64 atoms, and the valence electrons relaxed (ΔSCF). Our own script subtracts the reference crystal's result", "program": "VASP 6.6.1, with our DFT code and pydefect 0.10.1 for a charged supercell's images", "known_error": "In our tests on 16 lines of oxides with a gap, 11 shifts were 0.4 to 1.5 eV above the measured ones, by 1.1 on average, and the others, which were Ti's and those of the narrow-gap Bi₂O₂Se, were up to 0.8 below them."}, "notes": ["The hole leaves the supercell charged. The screening part includes a correction of +0.22 eV for its periodic images, with the electrons' permittivity of 7.3 to 9.6 that our DFT code gives in r²SCAN.", "Counted from the valence band's top, as the known error's measurements of such crystals are too, a shift tells as much of that top as of the atom's charge. Counted from the Fermi level, as most spectra are, the line would lie higher by up to that top's real distance from the conduction band. The top is r²SCAN's, whose error differs between kinds of state, so a small shift between two crystals with unlike tops may be the functional's.", "A positive shift is a higher binding energy than the reference's. The initial-state part is from the level's depth in the ground state, and the screening part is positive where the hole is screened less well than in the reference. Satellites, vibrations and surfaces are left out.", "The level's depth is from the crystal's own cell, and the screening part from two runs of the supercell with the same settings, with the hole and without. There the hole's atom is a species of its own, and the others may have softer PAW files.", "The reference was calculated at its measured structure."], "values": {"binding_energy_from_the_valence_band_top_eV": 529.29, "binding_energy_shift_eV": -0.71, "initial_state_part_eV": -1.67, "screening_part_eV": 0.97, "counted_from": "the valence band's top", "reference_counted_from": "the Fermi level"}, "structure": {"origin_choice": 2, "cell": {"a": 4.09, "c": 9.109}, "sites": [["La", "2c", 0.25, 0.25, 0.3662], ["Zn", "2a", 0.75, 0.25, 0], ["As", "2c", 0.25, 0.25, 0.8314], ["O", "2b", 0.75, 0.25, 0.5]], "relaxed_in": "r²SCAN", "starting_structure": "a calculated one from the Materials Project"}, "ground_state": {"method": "r²SCAN", "program": "our DFT code", "energy_above_hull_meV_per_atom": 0, "magnetic_order": "none"}, "notes_on_the_results": {"notes": ["The remaining notes are on the crystal's structure and ground state.", "At its size, the gap in r²SCAN is typically 20 to 40% too narrow, by our tests, and can be under half the real one."]}, "run_times": {"this_property": ["Our DFT code, r²SCAN DFPT permittivity and Born charges with their ground state (8 atoms, 216 k-points, further k-points of its own for the field's response): 21 s on 16 vCPUs (AMD EPYC).", "pydefect, image-charge correction: 1 s on 4 vCPUs (Intel Xeon).", "Its runs, timed or not, include those on its reference."]}}